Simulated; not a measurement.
{"formula": "NbPt3Zn2", "space_group": "P4/mmm", "property": "Bader charges", "method": {"name": "r²SCAN, with Bader's analysis of the density", "program": "our DFT code", "known_error": "In our tests on over 100 crystals, our DFT code's and VASP's mean charges of an element differed by 0.01 e in the median, and by about 0.3 e at most, in perchlorates, where our DFT code's match a calculation with all the electrons."}, "notes": ["Sites are numbered by element in the order of the structure's list, and are given only where an element's atoms differ by 0.05 e or more.", "A Bader charge is not an oxidation state: in a salt it's usually smaller, and in an alloy it also counts how the atoms share the space.", "Our own script averages the atoms' charges, and gives any maximum of the density on a bond between two like atoms of a non-metal or metalloid to those atoms.", "Electrons between the atoms, as in an electride, count as an atom's unless the density has a maximum there.", "The values leave out spin–orbit coupling."], "values": {"mean_charges_e": {"Nb": 1.23, "Pt": -0.83, "Zn": 0.63}, "charges_of_unlike_sites_e": {"Pt1": -0.68, "Pt2": -0.9}, "mean_basin_volumes_Å3": {"Nb": 12.9, "Pt": 18.5, "Zn": 10.3}}, "structure": {"cell": {"a": 2.85, "c": 10.956}, "sites": [["Nb", "1a", 0, 0, 0], ["Pt", "1d", 0.5, 0.5, 0.5], ["Pt", "2h", 0.5, 0.5, 0.1798], ["Zn", "2g", 0, 0, 0.3427]], "relaxed_in": "r²SCAN", "starting_structure": "a calculated one from the Alexandria database"}, "ground_state": {"method": "r²SCAN", "program": "our DFT code", "energy_above_hull_meV_per_atom": 11, "magnetic_order": "none"}, "run_times": {"this_property": ["Our DFT code, r²SCAN single point with Bader charges (6 atoms, 972 k-points): 21 s on 4 vCPUs (AMD EPYC)."]}}